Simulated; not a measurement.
{"formula": "VRuP", "space_group": "P2_1/m", "property": "Bader charges", "method": {"name": "r²SCAN, with Bader's analysis of the density", "program": "our DFT code", "known_error": "In our tests on over 100 crystals, our DFT code's and VASP's mean charges of an element differed by 0.01 e in the median, and by about 0.3 e at most, in perchlorates, where our DFT code's match a calculation with all the electrons."}, "notes": ["Sites are numbered by element in the order of the structure's list, and are given only where an element's atoms differ by 0.05 e or more.", "A Bader charge is not an oxidation state: in a salt it's usually smaller, and in an alloy it also counts how the atoms share the space.", "Our own script averages the atoms' charges, and gives any maximum of the density on a bond between two like atoms of a non-metal or metalloid to those atoms.", "Electrons between the atoms, as in an electride, count as an atom's unless the density has a maximum there.", "The remaining notes are on the crystal's structure and ground state.", "r²SCAN can give a metal moments that are too large, or that the real one lacks, and can choose the wrong order.", "r²SCAN's large moments on V made several metals' volumes over 5% too large in our tests."], "caution": "The crystal's structure or ground state is in some doubt; see the notes after the results.", "values": {"mean_charges_e": {"V": 1.2, "Ru": -0.38, "P": -0.82}, "charges_of_unlike_sites_e": {"Ru1": -0.34, "Ru2": -0.42, "Ru3": -0.38, "P1": -0.8, "P2": -0.92, "P3": -0.73}, "mean_basin_volumes_Å3": {"V": 10.0, "Ru": 15.1, "P": 14.7}}, "structure": {"cell": {"a": 6.06, "b": 3.762, "c": 10.478, "beta": 91.51}, "sites": [["V", "2e", 0.0164, 0.25, 0.2123], ["V", "2e", 0.5345, 0.25, 0.1193], ["V", "2e", 0.6593, 0.25, 0.4219], ["Ru", "2e", 0.0263, 0.25, 0.5894], ["Ru", "2e", 0.1541, 0.25, 0.9647], ["Ru", "2e", 0.6385, 0.25, 0.7056], ["P", "2e", 0.2454, 0.25, 0.4111], ["P", "2e", 0.2727, 0.25, 0.7558], ["P", "2e", 0.767, 0.25, 0.9139]], "relaxed_in": "r²SCAN", "starting_structure": "a calculated one from the Alexandria database"}, "ground_state": {"method": "r²SCAN", "program": "our DFT code", "energy_above_hull_meV_per_atom": 40, "magnetic_order": "antiferromagnetic", "kind_of_order_is_decided_in_this_method": false}, "notes_on_the_results": {"notes": ["The remaining notes are on the crystal's structure and ground state.", "The crystal lies 40 meV per atom above another structure of this formula, one built by analogy with a form of TaRuP, in space group Pnma.", "The magnetic order is undecided, since the lowest states are too close to rank with confidence."]}, "run_times": {"this_property": ["Our DFT code, r²SCAN single point with Bader charges (36 atoms, 196 k-points, spin-polarised): 2.3 min on 16 vCPUs (Intel Xeon)."]}}